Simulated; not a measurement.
{"formula": "BiCuP2Se6", "space_group": "R-3", "property": "lattice thermal conductivity", "of": {"temperature_K": 600}, "method": {"name": "the phonons' Boltzmann equation with three-phonon, four-phonon and isotope scattering, and wave-like tunnelling between branches, on forces from r²SCAN+rVV10", "program": "The DFT code, phono3py 4.13 and FourPhonon 1.3, with our own scripts for the force constants", "known_error": "Our test against measurement left out runs that failed such a check."}, "notes": ["The crystal is taken as perfectly ordered, and any mixing of its elements on one kind of site, as in a solid solution, would usually lower the conductivity, and greatly if their masses differ widely.", "An element's sites are numbered in the order in which the structure lists them.", "Wavevectors q are in the reciprocal axes of the conventional cell.", "The vibrations are calculated without spin–orbit coupling, which can shift them with such heavy atoms.", "The remaining notes are on the crystal's structure and ground state.", "r²SCAN+rVV10 puts Cu's and Ag's filled d levels too high, so such a compound's gap is typically 0.6 to 1.1 eV too narrow, and can close.", "With spin–orbit coupling a gap in r²SCAN+rVV10 is usually too narrow, so it needn't be nearer the real one than the gap without."], "caution": "Some of these results are doubtful; see the notes after them.", "values": {"conductivity_W_per_m_K": null}, "structure": {"cell": {"a": 6.569, "c": 40.469}, "sites": [["Bi", "6c", 0, 0, 0.0909], ["Cu", "6c", 0, 0, 0.3837], ["P", "6c", 0, 0, 0.2205], ["P", "6c", 0, 0, 0.2765], ["Se", "18f", 0.0059, 0.3544, 0.3723], ["Se", "18f", 0.0093, 0.6245, 0.1272]], "relaxed_in": "r²SCAN+rVV10", "starting_structure": "a calculated one from the Open Quantum Materials Database"}, "ground_state": {"method": "r²SCAN+rVV10", "program": "dft", "energy_above_hull_meV_per_atom": 5, "magnetic_order": "none"}, "notes_on_the_results": {"notes": ["The conductivity isn't settled, since much of the heat would pass by tunnelling between modes, which this method overestimates in a crystal of weakly bound layers, chains or molecules.", "The solution itself came to 0.55 W/(m K), as a mean over directions. That and the figures below may be far off, and count as no values. The force constants were fitted to the forces in 70 randomly displaced supercells, with Born charges found by perturbation theory with r²SCAN.", "By direction, the solution came to 0.67 W/(m K) in the plane of a and b, and 0.29 along c. The lowest isn't settled, since much of it is tunnelling between modes, which this method overestimates across weakly bound layers or chains.", "The heat capacity is 1.61 MJ/(m³ K). In displacements as large as classical thermal motion's, the cubic forces are 26% of the harmonic ones. The strongest bonds set that figure, which says little of a loosely held atom. Over all the modes, most of which carry little heat, the phonons' widths are on average 6.5% of their frequencies, and would be 3.6% without four-phonon scattering. Four-phonon collisions make 20% of the scattering of those that carry the heat.", "Half of the heat is carried by phonons below 30 cm⁻¹, and nine tenths below 56, in a spectrum that reaches 462 and whose widest gap runs from 295 to 406. Half is carried by free paths of over 15 nm, in modes that hold 0.51% of the heat capacity. Half is carried by phonons that are faster than 1.6 km/s, and half by those that live longer than 6.3 ps. These medians follow whichever modes still carry the heat, so more scattering can raise them.", "By frequency, 35% of the heat is carried below 20 cm⁻¹, and from there, in steps of 10 cm⁻¹, the shares are 15, 34, 5, 3, 1, 1, 0 and 1%, with 5% above 100. By branch, counted from the lowest at each wavevector, the first 6 carry 20, 24, 9, 19, 11 and 4%, and the other 54 together 14%.", "These are the 8 modes with the largest shares of the heat on this mesh of 441 wavevectors, each with its number of equivalent wavevectors, its frequency, speed and lifetime, and their joint share: branch 4 at q = (1/7, 0, 0), ×6, 31 cm⁻¹, 3.1 km/s, 7.7 ps, 4.7%; branch 4 at q = (0, 1/7, 1/3), ×6, 31 cm⁻¹, 3.0 km/s, 7.3 ps, 3.9%; branch 2 at q = (1/7, 0, 0), ×6, 18 cm⁻¹, 2.0 km/s, 13 ps, 3.5%; branch 4 at q = (1/7, 0, 1/3), ×6, 31 cm⁻¹, 2.9 km/s, 7.3 ps, 3.4%; branch 2 at q = (1/7, 0, 1/3), ×6, 18 cm⁻¹, 2.0 km/s, 14 ps, 3.3%; branch 5 at q = (1/7, 0, 2/3), ×6, 32 cm⁻¹, 3.1 km/s, 6.3 ps, 2.7%; branch 2 at q = (0, 1/7, 1/3), ×6, 18 cm⁻¹, 2.0 km/s, 12 ps, 2.7%; branch 2 at q = (1/7, 0, 2/3), ×6, 18 cm⁻¹, 2.0 km/s, 14 ps, 2.6%. The modes nearest Γ also stand for the longer waves that the mesh misses, so their shares, and those of the lowest frequencies, depend on the mesh. The four-phonon rates are sampled at random, so the lifetime and share of a mode that is scattered mostly that way can be far off.", "It would be 21% higher without four-phonon scattering, the same with one isotope of each element, and 1% lower by relaxation times, which treat every collision as resisting the flow. Tunnelling between modes gives 28% of it, or 0.15 W/(m K), which is left out of the shares of the heat above. Our own correction for the longest sound waves, which phono3py's mesh samples poorly, gives 9% of the conductivity. In grains of 100 nm, whose walls scatter every phonon, it is 0.48 W/(m K), or 87% as much. That includes 0.15 W/(m K) of tunnelling, which was calculated again with the walls' scattering added to the modes' widths. Of the heat in those grains, tunnelling aside, half is carried below 31 cm⁻¹ and nine tenths below 64, and the lowest three branches carry 50%. Tunnelling isn't calculated again for the mean values without four-phonon scattering and with one isotope of each element, but is held at 0.15 W/(m K).", "By the fitted force constants, the lowest optical mode at Γ is 22 cm⁻¹, moving the atoms mostly perpendicular to c, with 54% of its kinetic energy on Se (27% on Se2 and 27% on Se1) and 31% on Bi; and the lowest mode of the waves that double the cell, at q = (0, 0, 3/2), is 15 cm⁻¹, moving the atoms mostly perpendicular to c, with 58% of its kinetic energy on Se (34% on Se2 and 24% on Se1) and 29% on Bi. Under 40 cm⁻¹ the fit can be off by tens of cm⁻¹, and can hide a weak instability. A mode can be low because its atoms are heavy, so these shares needn't show which atom is held most loosely.", "At 600 K its phonons are strongly damped. Heat then also shifts their frequencies, which is left out, and can change the value by a third or more.", "A separate calculation of its harmonic spectrum, by frozen waves, found no imaginary mode at its own wavevectors.", "The remaining notes are on the crystal's structure and ground state.", "The ground state's band edges weren't searched for again with spin–orbit coupling, so its gap with that may be too wide."]}, "run_times": {"this_property": ["Drawing of randomly displaced supercells: 2 s on 4 vCPUs (Intel Xeon).", "r²SCAN+rVV10 single point, 74 runs: from 15 s (60 atoms, 6 k-points) to 84 s (100 atoms, 6 k-points) on 16 vCPUs (AMD EPYC), summing to 49 min.", "r²SCAN DFPT permittivity and Born charges with their ground state (20 atoms, 32 k-points, 108-point k-mesh for the density and further k-points of its own for the field's response): 4.0 min on 16 vCPUs (AMD EPYC).", "phono3py and FourPhonon, phonon Boltzmann transport with three-phonon scattering and randomly sampled four-phonon processes, after a fit of force constants to given forces (20 atoms, 441 three-phonon q-points): 9.5 min on 16 vCPUs (AMD EPYC).", "Together these used 17 vCPU-hours."]}}